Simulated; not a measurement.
{"stack_from_the_bottom_up": "Ir(111) | 4 atomic planes of W(110) | Ir(111)", "subject": "The electrical resistance and the adhesion of a thin crystalline layer between two conductors, as at the floor of a via in a chip's wiring.", "series": ["Conductors on both sides of 4 atomic planes of W(110) (what changes is the conductor, and with it the match of the lattices)", "Films of W(110) between two crystals of Ir(111) (what changes is the film's thickness)", "Liners between two crystals of Ir(111) (what changes is the liner, which is one sheet, a film of about 1 nm, or a few such films)"], "method": {"structure": "Plane-wave PAW r²SCAN in our DFT code, at 0 K, with a smooth cutoff centred on 570 eV and no spin–orbit coupling. The slab has 206 atoms and 97 Å², with vacuum beyond it and a dipole correction. Its crystals share one plane lattice, at which each bulk was relaxed along the normal. Each lead's outer planes keep that bulk's spacing, and the upper ones move as one block. The rest was relaxed with 10 k-points in the plane and 0.2 eV of Gaussian smearing, without spin.", "search": "The learned potentials PET-MAD-XS and PET-MAD proposed forms, in 360 relaxations and short anneals. Those varied each crystal's translation and twin, and the number of each lead's atoms at its face (by whole formula units), which come from or go to its bulk. 2 of 2 independent searches ended within 0.01 J/m² of PET-MAD's lowest. r²SCAN relaxed 5 forms, and the lowest that kept both leads' crystals whole is given, whose start PET-MAD had put 0.01 J/m² over its own. The faces, their terminations and orientation, and the repeat were chosen, and not searched. The interfaces were kept sharp, so mixing and reaction weren't tried.", "resistance": "Landauer transmission at zero bias between two semi-infinite perfect crystals, from plane-wave PAW DFT in our DFT code, in r²SCAN, PBEsol, LAK (the meta-GGA of Lebeda, Aschebrock and Kümmel) and PBEsol+SOC (with spin–orbit coupling), all on one structure. The junction's potential comes from a slab of 356 atoms, with about 15 Å or more of each crystal, k-points that span 38 Å or more, a Gaussian smearing of 0.1 eV and no search for lower electronic states. Each crystal's potential comes from a bulk run of its own. The plane waves fade out smoothly around 570 eV in r²SCAN, 330 eV in PBEsol, 570 eV in LAK and 330 eV in PBEsol+SOC. The conductance per area, G, is averaged over the electrons' energies at 300 K, with the atoms at rest, and is summed over 50 inequivalent k-points in r²SCAN, on a fixed mesh of 12×8. With G₁ and G₂ the perfect crystals' ballistic conductances, the specific resistance is 1/G − (1/G₁ + 1/G₂)/2, a formula that takes the arriving electrons' directions to be randomised. 1 fΩ m² is 10⁻¹⁵ Ω m².", "adhesion": "The work of adhesion parts two materials. A bare lead is left with a perfect, pure face, for which any atoms come from or go to its bulk, and a film stays on its other side. The stack has the same layers from both ends, so only its upper side was parted. Each half keeps the stack's plane lattice, and was shaken and relaxed by r²SCAN, with no search for reconstructions. The energies are single points with 18 k-points and 0.15 eV of smearing, extrapolated to none, each with a search for lower electronic states, which tries other magnetic orders in r²SCAN only. PBEsol and RPBE use r²SCAN's structures, scaled evenly to their own mean volume of the two leads."}, "checks_and_errors": {"resistance": "This method missed its lab check. On sharp joins of 27 pairs of elemental metals, the main method differed from the resistances measured in cold, mostly sputtered multilayers by a factor of 1.8 on average, with 16 too high, and several off by over threefold. A magnet counted by a quarter of the sum of its two spins' resistances. Without the 4 pairs that mix most in those samples the mean factor was 1.6. Where two pairs' measurements differ by over 75%, it ordered them rightly 83% of the time. Through a layer of h-BN it was many orders of magnitude under the one measurement, whose transferred sheet may not have been in clean contact. We found no usable measurement for a conducting liner, a residue or a compound's join. As a second code, SIESTA with TBtrans repeated 88 of our smaller junctions in PBEsol, on the same structures and by the same formula. Of those, 53 had a liner or residue, and 81 were drawn at random. It gave no result on 2 more. It hadn't finished 2 more. Our DFT code's whole resistance differed from SIESTA's by a median 1.9%, and by at most 17%.", "adhesion": "Works of adhesion missed our lab check, on 12 similar pairs, nearly all with Cu. Clean cells at 0 K differed from the measurements, most of which were made hot, by 99% of their size on average (10 too high).", "our_tests_of_these_stacks": "In 12 stacks, longer leads with refined k-points moved the resistance by under 4%, but by 9% through graphene. In eight, denser k-points moved the work by under 1%. Relaxing 4 Å more of each lead moved the work by up to 3%, and the resistance by up to 4% in six joins and by 5, 9 and 21% through three crystalline films. In 11 such stacks drawn at random, a search of twice the effort from another seed found a form over 0.01 J/m² lower once, by 0.08 J/m². The match matters more: Mo(001) | TiN(001) | Mo(001) had about three times the resistance and twice the adhesion with Mo[100] along TiN[110], atom for atom, as with their cube axes aligned, at 8:9 cells.", "limits": "The film has no vacancies or grain boundaries, and its atoms are at rest, so it lacks a real film's own resistivity, and its resistance needn't rise with its thickness. A real liner is often amorphous, off its formula or oxidised. A small repeat has no widely spaced misfit dislocations, and fixes the crystals' orientation and strain."}, "layers_in_r²SCAN": {"lower Ir": {"crystal": "fcc", "surface_cells": 15, "principal_strains_in_the_plane_percent": [0.9, 0.2], "strain_along_the_normal_percent": -0.3}, "W": {"crystal": "bcc", "surface_cells": 14, "principal_strains_in_the_plane_percent": [-0.5, -1.8], "height_from_its_lowest_atom_to_its_highest_A": 6.91, "mean_and_largest_distance_of_an_atom_from_its_crystal's_site_A": [0.06, 0.18], "least_angle_between_its_closest_rows_and_those_of_the_crystal_below_deg": 11}, "upper Ir": {"crystal": "fcc", "surface_cells": 15, "principal_strains_in_the_plane_percent": [0.9, 0.2], "strain_along_the_normal_percent": -0.3, "least_angle_between_its_closest_rows_and_those_of_the_crystal_below_deg": 11, "orientation": "the lower lead's"}, "atoms_added_to_the_lower_and_the_upper_lead's_perfect_face": [0, 0]}, "resistance": {"by_method": {"r²SCAN": {"specific_resistance_fOhm_m2": 2.1, "conductance_per_fOhm_m2": 0.3798, "perfect_crystal's_ballistic_conductance_per_fOhm_m2": 1.88, "percent_of_channels_reflected": 79.8, "change_in_the_resistance_on_every_other_k_point_percent": -2.9}, "PBEsol": {"specific_resistance_fOhm_m2": 1.95, "conductance_per_fOhm_m2": 0.4036, "perfect_crystal's_ballistic_conductance_per_fOhm_m2": 1.9, "percent_of_channels_reflected": 78.8, "change_in_the_resistance_on_every_other_k_point_percent": -2.4}, "LAK": {"specific_resistance_fOhm_m2": 2.24, "conductance_per_fOhm_m2": 0.3591, "perfect_crystal's_ballistic_conductance_per_fOhm_m2": 1.84, "percent_of_channels_reflected": 80.5, "change_in_the_resistance_on_every_other_k_point_percent": -3.3}, "PBEsol+SOC": {"specific_resistance_fOhm_m2": 2.28, "conductance_per_fOhm_m2": 0.3528, "perfect_crystal's_ballistic_conductance_per_fOhm_m2": 1.79, "percent_of_channels_reflected": 80.3, "change_in_the_resistance_on_every_other_k_point_percent": -2.3}}, "range_across_methods_as_percent_of_their_mean": 15.1, "what_it_adds_to_a_via_of_10_by_10_nm_in_r²SCAN_ohm": 21.0}, "adhesion": {"W | upper Ir": {"work_of_adhesion_J_m2": {"r²SCAN": 5.5, "PBEsol": 5.69, "RPBE": 4.71}, "work_functions_of_the_parted_faces_in_r²SCAN_eV": {"lower half": 4.93, "upper half": 5.55}}}, "other_low_forms": [{"r²SCAN_energy_over_the_given_form_J_m2": 0.017, "r²SCAN_specific_resistance_fOhm_m2": 2.06}], "with_copper_for_comparison": {"Cu(111) | 4 atomic planes of W(110) | Cu(111)": {"specific_resistance_fOhm_m2": {"r²SCAN": 2.45, "PBEsol": 2.19, "LAK": 2.83}, "work_of_adhesion_J_m2": {"r²SCAN": 3.83, "PBEsol": 4.04, "RPBE": 3.09}}}, "bonds_and_charges_in_r²SCAN": {"lower Ir | W": {"spacing_of_the_two_first_layers_A": 2.29, "their_ranges_of_heights_A": [0.25, 0.11], "pairs_of_the_two_materials": {"Ir-W": {"shortest_A": 2.48, "within_3.43_A": {"per_nm2": 43.2, "mean_A": 2.83}}}, "atoms_at_the_interface": {"lower Ir": {"Ir": {"atoms": 15, "mean_bader_charge_e": -0.33}}, "W": {"W": {"atoms": 14, "mean_bader_charge_e": 0.34}}}}, "W | upper Ir": {"spacing_of_the_two_first_layers_A": 2.29, "their_ranges_of_heights_A": [0.11, 0.25], "pairs_of_the_two_materials": {"W-Ir": {"shortest_A": 2.48, "within_3.43_A": {"per_nm2": 43.2, "mean_A": 2.83}}}, "atoms_at_the_interface": {"W": {"W": {"atoms": 14, "mean_bader_charge_e": 0.34}}, "upper Ir": {"Ir": {"atoms": 15, "mean_bader_charge_e": -0.33}}}}, "the leads' deeper relaxed planes": {"lower Ir": {"Ir": {"atoms": 30, "mean_bader_charge_e": 0.0}}, "upper Ir": {"Ir": {"atoms": 30, "mean_bader_charge_e": 0.0}}}, "net_bader_charge_e_per_nm2": {"lower Ir": -5.2, "W": 10.3, "upper Ir": -5.2}}, "structure": {"about": "The relaxed slab. Its first 30 atoms and its next 30 are perfect crystal, which the lower and the upper lead continue.", "cell_A": [[8.182, 0.0, 0.0], [1.4145, 11.8735, 0.0], [0.0, 0.0, 43.0]], "atoms_A": [["Ir", 2.734, 3.175, 8.713], ["Ir", 1.381, 5.549, 8.713], ["Ir", 8.209, 7.924, 8.713], ["Ir", 6.856, 10.299, 8.713], ["Ir", 4.088, 0.8, 8.713], ["Ir", 5.462, 3.175, 8.713], ["Ir", 4.108, 5.549, 8.713], ["Ir", 2.755, 7.924, 8.713], ["Ir", 1.401, 10.299, 8.713], ["Ir", 6.815, 0.8, 8.713], ["Ir", 8.189, 3.175, 8.713], ["Ir", 6.835, 5.549, 8.713], ["Ir", 5.482, 7.924, 8.713], ["Ir", 4.128, 10.299, 8.713], ["Ir", 1.36, 0.8, 8.713], ["Ir", 1.372, 3.968, 6.5], ["Ir", 8.201, 6.343, 6.5], ["Ir", 6.847, 8.718, 6.5], ["Ir", 5.494, 11.092, 6.5], ["Ir", 2.726, 1.594, 6.5], ["Ir", 4.1, 3.968, 6.5], ["Ir", 2.746, 6.343, 6.5], ["Ir", 1.393, 8.718, 6.5], ["Ir", 8.221, 11.092, 6.5], ["Ir", 5.453, 1.594, 6.5], ["Ir", 6.827, 3.968, 6.5], ["Ir", 5.474, 6.343, 6.5], ["Ir", 4.12, 8.718, 6.5], ["Ir", 2.766, 11.092, 6.5], ["Ir", 8.181, 1.594, 6.5], ["Ir", 6.041, 7.306, 33.394], ["Ir", 4.687, 9.681, 33.394], ["Ir", 1.919, 0.182, 33.394], ["Ir", 0.566, 2.557, 33.394], ["Ir", 7.394, 4.931, 33.394], ["Ir", 8.768, 7.306, 33.394], ["Ir", 7.415, 9.681, 33.394], ["Ir", 4.647, 0.182, 33.394], ["Ir", 3.293, 2.557, 33.394], ["Ir", 1.94, 4.931, 33.394], ["Ir", 3.314, 7.306, 33.394], ["Ir", 1.96, 9.681, 33.394], ["Ir", 7.374, 0.182, 33.394], ["Ir", 6.021, 2.557, 33.394], ["Ir", 4.667, 4.931, 33.394], ["Ir", 7.403, 6.512, 35.607], ["Ir", 6.049, 8.887, 35.607], ["Ir", 4.696, 11.262, 35.607], ["Ir", 1.928, 1.763, 35.607], ["Ir", 0.574, 4.138, 35.607], ["Ir", 1.948, 6.512, 35.607], ["Ir", 8.777, 8.887, 35.607], ["Ir", 7.423, 11.262, 35.607], ["Ir", 4.655, 1.763, 35.607], ["Ir", 3.302, 4.138, 35.607], ["Ir", 4.676, 6.512, 35.607], ["Ir", 3.322, 8.887, 35.607], ["Ir", 1.969, 11.262, 35.607], ["Ir", 7.383, 1.763, 35.607], ["Ir", 6.029, 4.138, 35.607], ["Ir", 6.901, 0.719, 15.386], ["Ir", 5.585, 3.155, 15.423], ["Ir", 4.028, 5.502, 15.495], ["Ir", 2.667, 7.986, 15.298], ["Ir", 1.443, 10.346, 15.306], ["Ir", 1.437, 0.816, 15.414], ["Ir", 8.25, 3.127, 15.375], ["Ir", 6.851, 5.584, 15.434], ["Ir", 5.339, 7.864, 15.414], ["Ir", 4.145, 10.34, 15.242], ["Ir", 4.226, 0.766, 15.33], ["Ir", 2.76, 3.151, 15.494], ["Ir", 1.344, 5.562, 15.344], ["Ir", 8.162, 7.978, 15.383], ["Ir", 6.805, 10.22, 15.291], ["Ir", 5.505, 1.616, 13.117], ["Ir", 4.12, 3.965, 13.164], ["Ir", 2.731, 6.339, 13.148], ["Ir", 1.364, 8.716, 13.068], ["Ir", 8.231, 11.061, 13.102], ["Ir", 8.214, 1.578, 13.126], ["Ir", 6.835, 3.988, 13.124], ["Ir", 5.462, 6.327, 13.137], ["Ir", 4.1, 8.706, 13.106], ["Ir", 2.793, 11.099, 13.066], ["Ir", 2.779, 1.596, 13.135], ["Ir", 1.378, 3.959, 13.148], ["Ir", 8.178, 6.351, 13.098], ["Ir", 6.823, 8.677, 13.09], ["Ir", 5.525, 11.099, 13.086], ["Ir", 4.114, 2.391, 10.913], ["Ir", 2.748, 4.753, 10.924], ["Ir", 1.386, 7.127, 10.896], ["Ir", 8.198, 9.504, 10.886], ["Ir", 5.462, 0.017, 10.897], ["Ir", 6.848, 2.39, 10.908], ["Ir", 5.468, 4.755, 10.913], ["Ir", 4.103, 7.123, 10.908], ["Ir", 2.756, 9.508, 10.888], ["Ir", -0.002, 0.01, 10.895], ["Ir", 1.385, 2.383, 10.914], ["Ir", 8.209, 4.758, 10.909], ["Ir", 6.823, 7.12, 10.893], ["Ir", 5.479, 9.504, 10.894], ["Ir", 2.734, 0.021, 10.892], ["W", 4.037, 10.091, 17.711], ["W", 3.38, 0.781, 17.67], ["W", 4.364, 3.362, 17.675], ["W", 5.386, 5.933, 17.668], ["W", 6.333, 8.518, 17.647], ["W", 7.074, 11.08, 17.652], ["W", 6.478, 1.71, 17.709], ["W", 7.397, 4.164, 17.663], ["W", 8.357, 6.638, 17.626], ["W", 9.248, 9.179, 17.599], ["W", 1.813, 11.784, 17.632], ["W", 1.318, 2.476, 17.665], ["W", 2.312, 5.009, 17.67], ["W", 3.267, 7.536, 17.691], ["W", 2.542, 9.687, 19.917], ["W", 1.974, 0.365, 19.938], ["W", 2.87, 2.911, 19.937], ["W", 3.801, 5.452, 19.932], ["W", 4.717, 8.0, 19.921], ["W", 5.566, 10.557, 19.913], ["W", 4.997, 1.238, 19.928], ["W", 5.904, 3.786, 19.94], ["W", 6.839, 6.315, 19.925], ["W", 7.734, 8.85, 19.914], ["W", 8.576, 11.387, 19.929], ["W", 8.021, 2.054, 19.936], ["W", 0.758, 4.592, 19.918], ["W", 1.681, 7.138, 19.905], ["W", 9.247, 9.251, 22.178], ["W", 1.911, 11.806, 22.194], ["W", 1.345, 2.489, 22.186], ["W", 2.26, 5.038, 22.174], ["W", 3.191, 7.579, 22.17], ["W", 4.088, 10.124, 22.168], ["W", 3.521, 0.802, 22.189], ["W", 4.38, 3.351, 22.201], ["W", 5.303, 5.897, 22.189], ["W", 6.222, 8.435, 22.171], ["W", 7.083, 10.976, 22.177], ["W", 6.51, 1.639, 22.192], ["W", 7.404, 4.174, 22.182], ["W", 8.339, 6.704, 22.167], ["W", 7.768, 8.781, 24.397], ["W", 8.586, 11.284, 24.452], ["W", 7.91, 1.97, 24.459], ["W", 0.673, 4.555, 24.439], ["W", 1.695, 7.127, 24.432], ["W", 2.682, 9.71, 24.438], ["W", 2.03, 0.4, 24.398], ["W", 2.796, 2.955, 24.414], ["W", 3.747, 5.48, 24.436], ["W", 4.741, 8.011, 24.442], ["W", 5.663, 10.575, 24.475], ["W", 4.996, 1.307, 24.508], ["W", 5.885, 3.851, 24.482], ["W", 6.846, 6.326, 24.445], ["Ir", 1.82, 9.715, 26.773], ["Ir", 7.421, 0.262, 26.816], ["Ir", 6.069, 2.506, 26.725], ["Ir", 4.706, 4.918, 26.765], ["Ir", 3.291, 7.332, 26.614], ["Ir", 4.612, 9.668, 26.69], ["Ir", 1.899, 0.141, 26.863], ["Ir", 0.708, 2.619, 26.697], ["Ir", 7.382, 4.899, 26.673], ["Ir", 5.98, 7.353, 26.734], ["Ir", 7.328, 9.764, 26.721], ["Ir", 4.603, 0.137, 26.8], ["Ir", 3.38, 2.495, 26.809], ["Ir", 2.024, 4.98, 26.612], ["Ir", 8.646, 7.326, 26.681], ["Ir", 3.269, 8.886, 28.97], ["Ir", 1.936, 11.255, 29.021], ["Ir", 7.408, 1.806, 29.017], ["Ir", 6.052, 4.132, 29.009], ["Ir", 4.671, 6.521, 28.959], ["Ir", 6.017, 8.904, 28.98], ["Ir", 4.668, 11.256, 29.039], ["Ir", 1.948, 1.775, 29.001], ["Ir", 0.586, 4.155, 28.97], ["Ir", 7.396, 6.494, 28.983], ["Ir", 8.726, 8.866, 28.989], ["Ir", 7.412, 11.294, 29.004], ["Ir", 4.683, 1.766, 29.039], ["Ir", 3.317, 4.142, 28.959], ["Ir", 1.929, 6.517, 28.942], ["Ir", 4.663, 8.098, 31.192], ["Ir", 3.314, 10.461, 31.215], ["Ir", 0.569, 0.977, 31.213], ["Ir", 7.407, 3.362, 31.214], ["Ir", 6.021, 5.723, 31.198], ["Ir", 7.383, 8.091, 31.199], ["Ir", 6.05, 10.471, 31.212], ["Ir", 3.291, 0.973, 31.219], ["Ir", 1.945, 3.358, 31.199], ["Ir", 8.763, 5.726, 31.194], ["Ir", 1.934, 8.091, 31.193], ["Ir", 8.767, 10.464, 31.21], ["Ir", 6.031, 0.977, 31.221], ["Ir", 4.662, 3.354, 31.211], ["Ir", 3.3, 5.728, 31.183]]}, "run_times": ["r²SCAN relaxation of a bulk crystal, in our DFT code, 2 runs (1 atoms): 6 s each on 8 vCPUs (AMD EPYC).", "r²SCAN relaxation of the bulk crystals on their common plane lattice, in our DFT code (1 atoms): 112 s on 16 vCPUs (AMD EPYC).", "search for the stack's forms with the learned potentials PET-MAD-XS and PET-MAD, 2 runs (206 atoms): 677 to 916 s each on 16 vCPUs (Intel Xeon).", "r²SCAN relaxation of the stack, in our DFT code, 5 runs (204 to 206 atoms): 100 to 149 s each on one H100.", "r²SCAN single point of a strained bulk crystal, in our DFT code (1 atoms): 75 s on 16 vCPUs (AMD EPYC).", "r²SCAN single point, in our DFT code, 3 runs (131 to 206 atoms): 110 to 231 s each on one H100.", "r²SCAN relaxation of one of the parted halves, in our DFT code (131 atoms): 55 s on one H100.", "r²SCAN single point, in our DFT code, in which at least one calculation stopped for want of memory: 1,114 s on 32 vCPUs (Intel Xeon).", "PBEsol relaxation of a bulk crystal, in our DFT code (1 atoms): 5 s on 8 vCPUs (AMD EPYC).", "PBEsol single point, in our DFT code, 2 runs (75 to 131 atoms): 1,088 to 1,138 s each on 32 vCPUs (AMD EPYC, AMD EPYC 9755).", "RPBE relaxation of a bulk crystal, in our DFT code (1 atoms): 5 s on 8 vCPUs (AMD EPYC).", "RPBE single point, in our DFT code, in which at least one calculation stopped for want of memory: 350 s on 32 vCPUs (AMD EPYC).", "RPBE single point, in our DFT code, 2 runs (131 to 206 atoms): 60 to 110 s each on one H100.", "r²SCAN relaxation of one of the parted halves, in our DFT code (75 atoms): 262 s on 16 vCPUs (Intel Xeon).", "r²SCAN single point, in our DFT code, in which at least one calculation stopped for want of memory: 2,005 s on 16 vCPUs (Intel Xeon).", "r²SCAN single point, in our DFT code (75 atoms): 1,196 s on 32 vCPUs (Intel Xeon).", "PBEsol single point, in our DFT code, in which at least one calculation stopped for want of memory: 229 s on 16 vCPUs (AMD EPYC).", "RPBE single point, in our DFT code, in which at least one calculation stopped for want of memory: 230 s on 16 vCPUs (AMD EPYC).", "RPBE single point, in our DFT code (75 atoms): 1,252 s on 32 vCPUs (Intel Xeon).", "PBEsol single point, in our DFT code, in which at least one calculation stopped for want of memory: 970 s on 60 vCPUs (Intel Xeon).", "PBEsol single point, in our DFT code (206 atoms): 110 s on one H100.", "RPBE single point, in our DFT code, in which at least one calculation stopped for want of memory: 626 s on 60 vCPUs (Intel Xeon).", "r²SCAN transmission in our DFT code, 2 runs (356 atoms): 320 to 325 s each on one H100.", "PBEsol transmission in our DFT code (356 atoms): 177 s on one H100.", "LAK transmission in our DFT code (356 atoms): 308 s on one H100.", "PBEsol+SOC transmission in our DFT code (356 atoms): 1,114 s on one H100."]}